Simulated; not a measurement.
{"formula": "Hg3CdTe4", "space_group": "P-43m", "property": "surface energy and work function", "of": {"face": "(1 1 0)", "terminations": ["Hg2Te2, with HgCdTe2 at 2.31 Å beneath it as cut", "HgCdTe2, with Hg2Te2 at 2.31 Å beneath it as cut"]}, "method": {"name": "r²SCAN+rVV10 on a slab", "program": "dft", "known_error": "In our r²SCAN tests, work functions were 0.2 eV too low on average and up to 0.7 (37 faces of 16 crystals), and five elements' mean surface energies within 21% of measurement; compounds' are untested."}, "notes": ["The surface stress is rough: in our test on one face of a metal, it went from 0.8 to 1.9 N/m with the mesh and the thickness.", "The cut breaks 5.0 Hg–Te (2.83 Å) and 1.7 Cd–Te (2.82 Å) bonds per nm², for the two new faces together.", "The slab's two sides differ, so its energy and stress are their means, and any pair of numbers is in the order of the terminations.", "The slab is bare and stoichiometric. A learned potential (PET-OMat) chose its cut and starting positions, from which r²SCAN+rVV10 relaxed it, with its middle held. A reconstruction may have been missed, and no other thickness was tried.", "The values leave out spin–orbit coupling."], "caution": "Some of these results are doubtful; see the notes after them.", "values": {"mean_surface_energy_J_per_m2": 0.29, "work_function_eV": null, "mean_tensile_surface_stress_averaged_over_directions_N_per_m": 0.3, "outer_atoms_move_out_from_slab_middle_A": [{"Te": 0.22, "Hg": -0.61}, {"Hg": -0.6, "Cd": -0.61, "Te": 0.24}]}, "structure": {"cell": {"a": 6.525}, "sites": [["Hg", "3c", 0, 0.5, 0.5], ["Cd", "1a", 0, 0, 0], ["Te", "4e", 0.2496, 0.2496, 0.2496]], "relaxed_in": "r²SCAN+rVV10", "starting_structure": "a calculated one from the Materials Project", "slab": {"atoms": 24, "thickness_A": 13.8, "surface_cell": {"a": 6.52, "b": 9.23, "gamma": 90.0}}}, "ground_state": {"method": "r²SCAN+rVV10", "program": "dft", "energy_above_hull_meV_per_atom": 4, "magnetic_order": "none"}, "notes_on_the_results": {"notes": ["The crystal has next to no gap, but the slab has one of 0.73 eV, and its Fermi level is taken at the middle of that. So its levels are unreliable, and aren't given as values.", "The atoms of so soft a crystal can stay where the learned potential left them, with forces under the limit, so the outer atoms' moves are unsure.", "The remaining notes are on the crystal's structure and ground state.", "The ground state's bands, in r²SCAN+rVV10, touch or overlap only slightly, and that functional can close a real gap."]}, "run_times": {"this_property": ["The learned potential PET-OMat, first guess at the structure, which DFT may not use (8 atoms): 11 s on 4 vCPUs (Intel Xeon).", "The learned potential PET-OMat, screening and relaxations of candidate slabs, 3 runs (at most 112 atoms): from 45 s (1 face) to 2.8 min (9 faces) on 16 vCPUs (AMD EPYC), summing to 5.2 min.", "r²SCAN+rVV10 relaxation in a fixed cell (16 atoms, 36 k-points, cell with vacuum, 7 steps): 4 s on one H100 GPU.", "r²SCAN+rVV10 relaxation in a fixed cell, 4 runs (cell with vacuum): from 95 s (24 atoms, 24 k-points, 4 steps) to 5.9 min (64 atoms, 9 k-points, 8 steps) on 16 vCPUs, summing to 15 min.", "r²SCAN+rVV10 single point, 4 runs: from 54 s (16 atoms, 81 k-points, cell with vacuum) to 3.4 min (8 atoms, 810 k-points) on 4 vCPUs (Intel Xeon), summing to 7.4 min.", "r²SCAN+rVV10 single point, 5 runs: from 1.9 min (32 atoms, 36 k-points, cell with vacuum) to 3.4 min (64 atoms, 20 k-points, cell with vacuum) on 16 vCPUs (AMD EPYC), summing to 12 min.", "r²SCAN+rVV10 single point with band energies (16 atoms, 81 k-points, bands at 11 k-points, cell with vacuum): 4 s on one H100 GPU.", "r²SCAN+rVV10 single point with band energies, 4 runs (cell with vacuum): from 92 s (24 atoms, 54 k-points, bands at 14 k-points) to 6.0 min (64 atoms, 20 k-points, bands at 12 k-points) on 16 vCPUs (AMD EPYC), summing to 14 min.", "Together these used 13 vCPU-hours and 8 s of an H100.", "These runs were for 5 cuts of its faces together."]}}